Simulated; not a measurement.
{"formula": "CaScO(AsO4)", "space_group": "C2/c", "property": "orbital make-up of the electronic states", "method": {"name": "r²SCAN, with Löwdin's projections of the states", "program": "our DFT code", "known_error": "In our tests on 61 crystals, our DFT code and VASP agreed within 0.05 eV on a centre and 1 point on a share nine times in ten, but another choice of orbitals often changes a share by 10 to 60% of itself, and typically moves a centre by 0.1 eV, or by 0.3 for an early metal's d and 0.7 for a metal's p."}, "notes": ["Our DFT code projects the states on free atoms' orbitals, made orthogonal by Löwdin's method, and our own script averages over energy, so counts and shares are approximate.", "A shell's centre is the mean energy of the middle 80% of its filled states, over all its element's atoms, and its marks are the means around their 10% and 90% points. Its count includes its share of the bonds, so a formally empty shell has one too.", "What a shell has below the lowest energy that is counted, as in the 2s bands of N, O and F, is left out, so its count can be short.", "Energies are from the valence-band top, and states are counted down to −12 eV, or −17 for As 4s. A shell may have gaps between its marks, so its centre is a mean and needn't be a level. Weight in a distant band can pull a mark far out, and the centre too.", "The shares of the highest filled and the lowest empty state are means over any states that are degenerate with them. Those within 0.3 eV can differ, since a flatter band nearby can outweigh that state.", "The empty d shell of Ca is projected on for the shares, and not for the counts.", "The d shells of Ca and Sc are wide enough to take in part of the neighbours' states, so their weight in the filled states can be too high.", "The remaining notes are on the crystal's structure and ground state.", "The gap in r²SCAN is typically 20 to 30% too narrow, by our tests."], "caution": "Some of these results are doubtful; see the notes after them.", "structure": {"cell": {"a": 6.837, "b": 9.097, "c": 7.242, "beta": 112.54}, "sites": [["Ca", "4e", 0, 0.3233, 0.25], ["Sc", "4a", 0, 0, 0], ["As", "4e", 0, 0.6745, 0.25], ["O", "4e", 0, 0.0846, 0.25], ["O", "8f", 0.1122, 0.2187, 0.6254], ["O", "8f", 0.1711, 0.4393, 0.9204]], "relaxed_in": "r²SCAN", "starting_structure": "a calculated one from the Alexandria database"}, "values": {"filled_shells": {"Sc 3d": {"electrons_per_atom": 1.2, "centre_eV": -2.5, "lower_mark_eV": -5.5, "upper_mark_eV": -0.5}, "As 4s": {"electrons_per_atom": 0.5, "centre_eV": -8.94, "lower_mark_eV": -9.1, "upper_mark_eV": -8.8}, "As 4p": {"electrons_per_atom": 1.2, "centre_eV": -5.45, "lower_mark_eV": -5.8, "upper_mark_eV": -4.3}, "O 2p": {"electrons_per_atom": 5.0, "centre_eV": -2.73, "lower_mark_eV": -5.8, "upper_mark_eV": -0.7}}, "shares_within_0.3_eV_of_the_valence_band_top_percent": {"O 2p": 93, "Ca 3d": 2, "Sc 3d": 2, "the rest": 3}, "shares_within_0.3_eV_of_the_conduction_band_bottom_percent": {"As 4s": 20, "O 2p": 16, "Sc 3d": 15, "Ca 3d": 3, "As 4p": 1, "the rest": 44}, "shares_of_the_highest_filled_state_percent": {"O 2p": 94, "Ca 3d": 2, "the rest": 4}, "shares_of_the_lowest_empty_state_percent": {"As 4s": 20, "O 2p": 14, "Sc 3d": 14, "Ca 3d": 3, "the rest": 49}}, "ground_state": {"method": "r²SCAN", "program": "our DFT code", "energy_above_hull_meV_per_atom": 24, "magnetic_order": "none"}, "notes_on_the_results": {"notes": ["The rest of the states lies in shells that aren't named, such as most elements' outer s, or in no orbital, as between the atoms. At the conduction-band bottom it is so large that the named shells are a poor description. Most metals' empty p shells aren't projected on, so their neighbours' counts and shares take in part of that weight."]}, "run_times": {"this_property": ["Our DFT code, r²SCAN single point with density of states, 2 runs (16 atoms, 100 k-points, 1,089-point k-mesh for the density of states): 28 to 34 s each on 16 vCPUs (AMD EPYC).", "Of these, the runs added for the analysis of the shells (methods run: r²SCAN) used 7.5 vCPU-minutes.", "Of these, the runs added for the analysis of the band edges (methods run: r²SCAN) used 9.1 vCPU-minutes.", "A calculation may also rest on runs that weren't added for it."]}}